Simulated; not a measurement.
{"formula": "MnZn3", "space_group": "Pm-3m", "property": "plasma frequency and Fermi velocity", "method": {"name": "r²SCAN", "program": "The DFT code and BoltzTraP2 26.3.1", "known_error": "In our tests on 28 metals, its plasma frequencies missed the measured ones by 13% in the median and were mostly too high, most of all in the magnets Fe and FeSn, at 1.7 and 2.6 times the measured."}, "notes": ["BoltzTraP2 interpolated the bands from 441 irreducible k-points. The sums over the Fermi surface are at 300 K, without spin–orbit coupling, averaged over magnetic domains. The plasma frequency is Drude's, unscreened. All electrons are taken to have one mean free path λ, which isn't calculated. Correlations that make electrons heavier are left out.", "These are the figures of the magnetic order that is given, and can change much with that order.", "The remaining notes are on the crystal's structure and ground state.", "r²SCAN can give a metal moments that are too large, or that the real one lacks, and can choose the wrong order."], "structure": {"cell": {"a": 3.809}, "sites": [["Mn", "1a", 0, 0, 0], ["Zn", "3c", 0, 0.5, 0.5]], "relaxed_in": "r²SCAN", "starting_structure": "a measured one from the Crystallography Open Database"}, "values": {"plasma_frequency_eV": 4.45, "rms_fermi_velocity_1e5_m_per_s": 5.25, "resistivity_times_mean_free_path_1e-16_ohm_m2": 15.1}, "ground_state": {"method": "r²SCAN", "program": "dft", "energy_above_hull_meV_per_atom": 0, "magnetic_order": "antiferromagnetic"}, "run_times": {"this_property": ["r²SCAN single point with band energies, 5 runs (8 atoms, 784 k-points, spin-polarised): from 17 s (bands at 80 k-points) to 31 s (bands at 441 k-points) on 16 vCPUs (AMD EPYC), summing to 2.1 min.", "BoltzTraP2, band interpolation and Boltzmann transport, 3 runs (8 atoms, 10 bands): from 12 s (80 irreducible k-points) to 13 s (180 irreducible k-points) on 4 vCPUs (Intel Xeon), summing to 37 s.", "Together these used 36 vCPU-minutes."]}}